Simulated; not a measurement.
{"property": "XPS core-level shifts at a defect", "host": "bixbyite Y₂O₃", "formula": "Y2O3", "space_group": "Ia-3", "defect": "Ge on a site of Y next to Si on a site of Y", "symbol": "Ge_Y–Si_Y(-2)", "charge": -2, "series": ["Core-level shifts of Ge in bixbyite Y₂O₃", "Core-level shifts of Si in bixbyite Y₂O₃", "Core-level shifts of the host's atoms around a guest on a site of Y next to Si on a site of Y in bixbyite Y₂O₃"], "method": "Every value is calculated by DFT, and not measured, in the plane-wave PAW program VASP 6.6.1. The cell has 160 sites, on a lattice from r²SCAN in our DFT code, with one mean-value k-point, a cutoff of 410 eV, a finer grid for the density than usual and the PAW files Ge_d_GW, O, Si_GW and Y_sv. The start is the lowest state of this charge in an earlier search of many sites, shapes and spins, in r²SCAN and HSE06. Its relaxation is in the meta-GGA r²SCAN, as a closed shell. That state's bonds, charges and core levels are used to choose at most three atoms, within 5.5 Å of the defect. On that structure, r²SCAN, the screened hybrid HSE06 and the GGA PBEsol give each one's binding energy as the difference of two total energies (ΔSCF), without and with a whole core hole. Its electron leaves the cell, the valence electrons relax, and the atoms and the other core electrons are held. The hole has no spin, and there is no spin–orbit coupling. Such an energy holds a constant of the PAW file, so only its shift is given, from a reference in the same supercell. Our own code aligns each cell with the perfect one by its far atoms' core levels, and takes out the potential of a charged defect's images, as Kumagai and Oba's point charges (Phys. Rev. B 89, 195205) in the crystal's calculated static permittivity. Bader charges are from critic2, with the smooth valence density summed in the whole density's basins, so they can differ from all-electron ones. The warm-ups start from neutral atoms' density, which in a charged cell draws a harmless warning from VASP's mixer (BRMIX).", "definitions": "A positive shift is to a higher binding energy. It's that between two peaks of one sample, with one Fermi level, in the limit of few defects. A defect that moves the Fermi level also moves all the peaks together, which isn't counted. A charged defect's own potential is counted, with no screening by free carriers or by a nearby defect of the other sign. The initial-state part is from the Kohn–Sham core level in the ground state, and the screening part is the rest, which is negative where the electrons screen the hole better than at the reference. The final state is the one that an SCF with a closed shell reached, and there are no satellites, widths or intensities. Few atoms lie beside a dilute defect, so a shift doesn't show that its peak could be seen. A small v is a vacancy.", "lab_check": "This method missed its lab check, whose mark was a mean miss of 25%. On 36 shifts of a host's atom with one or two known bonds changed, r²SCAN's mean miss was 0.63 eV, or 56% of the measured shifts' mean size (59% in HSE06 and 52% in PBEsol). Of the 34 that were measured at 0.3 eV or more, it gave 33 the right sign and 1 almost no shift, but it gave the smaller shift of Si–H in silicon the wrong sign. All are lines of O, C, Si, Ge or As, so no metal's line was checked, and none was measured at a lone defect in a bulk crystal. They are of the same bond at a surface, at an interface or in a film, where its strain, screening and charge differ. Our shift was too large in 13 of the 14 where our defect was charged (mostly O–H), and too small in 15 of the 22 where it was neutral. On 6 shifts between two forms of a guest, mostly in heavily doped or implanted samples, r²SCAN's mean miss was 2.55 eV (89%), with every sign right. Most of that miss is from two shifts in SiO₂ between forms of opposite charge, which it made about 2.5 times too large.", "known_error": "In our tests in r²SCAN, a cell about twice as large moved 35 shifts at 16 charged defects by a mean 0.02 eV (1.5% of their mean size) and at most 0.08, and 12 shifts at 6 neutral ones by a mean 0.04 eV (6%) and at most 0.15, at a deep defect in silicon. A cutoff of 600 eV with harder PAW files for the light elements moved 20 shifts by a mean 0.01 eV (0.7%). Like atoms' core levels in the perfect cells differ by up to 0.04 eV, and mostly by under 0.01, so a shift of under 0.1 eV means little. Searching 61 defects again, with three times the random moves, found a lower state at 7 of their 183 stable charges (4%).", "notes": ["In our tests on a few gas molecules, the frozen core of this PAW file for Si made Si 2p shifts about 10% larger than all-electron ΔSCF's in PySCF with bonds to F or Cl, and about 20% with bonds to O."], "lines": [{"line": "Ge 2p", "atom": "Ge1", "which": "the defect's own Ge", "neighbours_in_r²SCAN": "2 O at 1.95 to 1.97 Å and 1 Si at 2.58 Å", "Bader_charge_in_r²SCAN_e": 0.88, "against": "the line of Ge_Y(+1) in the same crystal", "shift_eV": {"r²SCAN": -2.88, "HSE06": -2.91, "PBEsol": -2.65}, "agreement_between_methods": "The three methods agree on the sign. They span 0.26 eV, or 9% of their mean size.", "parts_in_r²SCAN_eV": {"initial_state": -2.4, "screening": -0.48}, "alignment_and_images_included_in_r²SCAN_eV": -0.67, "reference_sites_in_r²SCAN": [{"neighbours": "4 O at 1.82 Å", "Bader_charge_e": 2.39}]}, {"line": "Si 2p", "atom": "Si2", "which": "the defect's own Si", "neighbours_in_r²SCAN": "3 O at 1.65 to 1.70 Å and 1 Ge at 2.58 Å", "Bader_charge_in_r²SCAN_e": 2.17, "against": "the line of Si_Y(+1) in the same crystal", "shift_eV": {"r²SCAN": -1.86, "HSE06": -1.85, "PBEsol": -1.69}, "agreement_between_methods": "The three methods agree on the sign. They span 0.17 eV, or 9% of their mean size.", "parts_in_r²SCAN_eV": {"initial_state": -1.27, "screening": -0.59}, "alignment_and_images_included_in_r²SCAN_eV": -0.69, "reference_sites_in_r²SCAN": [{"neighbours": "4 O at 1.69 Å", "Bader_charge_e": 3.18}]}, {"line": "O 1s", "atom": "O3", "which": "the O whose bonds the defect changes most, or one of several such, which is on or near a site of its own, 1.7 Å from the nearest part of the defect", "neighbours_in_r²SCAN": "1 Si at 1.65 Å and 2 Y at 2.41 Å", "Bader_charge_in_r²SCAN_e": -1.57, "against": "the line of O in the perfect crystal", "shift_eV": {"r²SCAN": -0.02, "HSE06": -0.04, "PBEsol": -0.05}, "agreement_between_methods": "The three methods agree that it's within 0.1 eV of zero. They span 0.03 eV.", "parts_in_r²SCAN_eV": {"initial_state": -0.2, "screening": 0.18}, "alignment_and_images_included_in_r²SCAN_eV": -0.46, "reference_sites_in_r²SCAN": [{"neighbours": "4 Y at 2.25 to 2.33 Å", "Bader_charge_e": -1.47}]}], "structure_in_r²SCAN": {"shape": "One Ge lies 0.66 Å from a 6-fold site of Y, with 2 O at 1.95 to 1.97 Å and 1 Si at 2.58 Å. One Si lies between the sites, with 3 O at 1.65 to 1.70 Å and 1 Ge at 2.58 Å. A 6-fold site of Y is empty, 3.70 Å from the Ge and 1.24 Å from the Si. Those two atoms are 2.58 Å apart. The empty site of Y is of kind 2 of 2, which has 6 O at 2.25 to 2.33 Å in the perfect crystal. The site of Y that holds Ge is of kind 2 of 2, which has 6 O at 2.25 to 2.33 Å in the perfect crystal.", "largest_force_eV_per_Å": 0.03, "triplet_above_the_closed_shell_at_this_structure_and_k_point_eV": 2.53, "nearest_and_most_shifted_atoms": {"columns": "atom, x, y and z (Å from the defect's middle), Bader charge (e), and initial-state shift (eV; Ge 2p, O 1s, Si 2p and Y 3d) from its own site in the perfect crystal, or for one of the defect's own atoms from its reference", "rows": ["Ge1 -0.009 -1.531 -1.412 +0.88 -2.40", "Si2 0.249 0.294 0.386 +2.17 -1.27", "O3 -1.393 0.135 0.460 -1.57 -0.20", "O4 0.869 -0.222 1.875 -1.60 +0.49", "O5 0.999 1.740 -0.113 -1.61 +0.43", "O6 1.101 -0.802 -2.834 -1.42 +0.13", "O7 1.124 -2.879 -0.533 -1.42 +0.05", "O8 1.205 2.678 2.768 -1.43 -0.95", "O9 -2.138 2.290 2.607 -1.42 -1.32", "O10 -1.789 2.786 -0.733 -1.43 -1.10", "O11 -1.972 -0.016 -3.038 -1.44 -0.92", "O12 -1.995 -3.437 -0.150 -1.44 -0.92", "Y13 2.459 -1.757 0.944 +2.17 -0.31", "O14 -1.628 -3.308 -3.507 -1.43 -1.23", "Y15 2.379 0.806 -1.940 +2.17 -0.06", "O16 3.541 -0.246 -0.371 -1.47 -0.26", "Y17 -0.630 3.508 3.642 +2.20 -0.77", "Y18 -2.878 3.535 1.029 +2.21 -0.87"]}, "references": {"Ge_Y(+1)": "One Ge lies on a 6-fold site of Y, with 4 O at 1.82 Å. The site of Y that holds Ge is of kind 2 of 2, which has 6 O at 2.25 to 2.33 Å in the perfect crystal.", "Si_Y(+1)": "One Si lies 0.36 Å from a 6-fold site of Y, with 4 O at 1.69 Å. The site of Y that holds Si is of kind 2 of 2, which has 6 O at 2.25 to 2.33 Å in the perfect crystal."}, "primitive_cell_Å": ["5.3045 5.3045 5.3045", "5.3045 -5.3045 -5.3045", "-5.3045 5.3045 -5.3045"], "supercell_matrix": [[-1, 1, 0], [0, -1, 1], [1, 2, 1]], "nearest_image_Å": 15}, "run_times": ["r²SCAN relaxation in VASP, with core levels and a triplet's single point, 3 runs (160 atoms): 1,394 to 1,831 s each on 16 vCPUs (AMD EPYC, Intel Xeon).", "r²SCAN relaxation of the perfect cell in VASP, with core levels (160 atoms): 748 s on 16 vCPUs (AMD EPYC).", "r²SCAN single point in VASP, and its Bader charges in critic2, 4 runs (160 atoms): 571 to 1,003 s each on 16 vCPUs (AMD EPYC).", "r²SCAN single points without a core hole and with each, in VASP, from a semilocal warm-up, 4 runs (160 atoms): 894 to 1,776 s each on 16 vCPUs (AMD EPYC, Intel Xeon).", "HSE06 single point without a core hole, in VASP, from a semilocal warm-up, 4 runs (160 atoms): 2,249 to 5,679 s each on 16 vCPUs (AMD EPYC, Intel Xeon).", "HSE06 single point with a core hole, in VASP, from a semilocal warm-up, 6 runs (160 atoms): 2,850 to 6,489 s each on 16 vCPUs (AMD EPYC, Intel Xeon).", "PBEsol single points without a core hole and with each, in VASP, from a semilocal warm-up, 4 runs (160 atoms): 345 to 995 s each on 16 vCPUs (AMD EPYC, Intel Xeon).", "PBEsol single point without a core hole, in VASP, from a semilocal warm-up (160 atoms): 372 s on 16 vCPUs (AMD EPYC)."]}